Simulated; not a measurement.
{"formula": "BaAu5", "space_group": "P6/mmm", "property": "vacancy", "of": {"defect": "Ba vacancy", "charge": 0}, "method": {"name": "r²SCAN supercell, relaxed in a fixed cell", "program": "dft", "known_error": "In 25 pure metals the vacancy's energy was 0.3 eV from the measured one on average and up to 1.1 eV off; no alloy or metallic compound was checked, and of magnetic compounds only two oxides, whose O vacancies were 0.3 and 0.9 eV too high."}, "notes": ["It is in a supercell of 54 atoms that repeats every 10.1 Å.", "Its cell was run without spin, so no moment was looked for.", "In the compound the chemical potential of Ba is at most its element's, and wherever it is lower, the vacancy costs less by as much.", "The values leave out spin–orbit coupling."], "caution": "Some of these results are doubtful; see the notes after them.", "structure": {"cell": {"a": 5.829, "c": 4.538}, "sites": [["Ba", "1a", 0, 0, 0], ["Au", "2c", "1/3", "2/3", 0], ["Au", "3g", 0.5, 0, 0.5]], "relaxed_in": "r²SCAN", "starting_structure": "a measured one from the Crystallography Open Database"}, "values": {"formation_energy_with_its_atom_put_in_its_element_eV": 3.2, "the_same_with_no_atom_moved_eV": 3.49, "element_as": "bcc Ba (space group Im-3m)", "change_of_net_moment_muB": null}, "ground_state": {"method": "r²SCAN", "program": "dft", "energy_above_hull_meV_per_atom": 0, "magnetic_order": "none"}, "notes_on_the_results": {"notes": ["The energy with no atom moved is rough, since it adds the gain by relaxing as found on the relaxation's coarser k-points.", "Relaxing moves the nearest atoms: 18 Au by between 0.22 Å inwards and 0.08 Å outwards.", "The final run's finer k-points lowered the vacancy's energy by 0.12 eV, which is included. A learned potential (PET-OMat) gave DFT its first guess, and found no other low minimum by pushing the atoms around this vacancy."]}, "run_times": {"this_property": ["The learned potential PET-OMat, relaxations of a supercell with a vacancy (53 atoms, 1 defect position): 39 s on 16 vCPUs (AMD EPYC).", "r²SCAN relaxation in a fixed cell, 2 runs (18 k-points): 94 s (53 atoms, 4 steps) and 2.2 min (54 atoms, 5 steps) on 4 vCPUs (Intel Xeon 6975P-C).", "r²SCAN single point, 4 runs: from 10 s (6 atoms, 1,620 k-points) to 4.2 min (53 atoms, 180 k-points) on 4 vCPUs, summing to 5.5 min.", "Together these used 48 vCPU-minutes.", "Its runs, timed or not, include those on the perfect crystal, but not any shared ones behind its element's energy."]}}